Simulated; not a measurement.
{"title": "Selective deposition: Ru(EtCp)₂ [bis(ethylcyclopentadienyl)ruthenium] on a layer of the inhibitor APTES [(3-aminopropyl)triethoxysilane] on methylated amorphous SiO₂ (a model of SiOCH), with 2.8 Si–CH₃ and 1.4 OH per nm²", "layer": {"each_molecule_binds_by": "APTES + H* → SiC₇H₁₈NO₂* + C₂H₆O", "molecules_in_the_full_cell": 1, "molecules_per_nm2": 0.7, "note": "The layer is taken as given here, whether or not it would form and last at a process's temperature."}, "notation": "A star marks what is bound to the surface, and an inhibitor's group is written as its formula in square brackets.", "series": [{"series": "Selective deposition: Ru(EtCp)₂ [bis(ethylcyclopentadienyl)ruthenium] on a layer of APTES [(3-aminopropyl)triethoxysilane] on each surface", "what_changes": "the surface"}, {"series": "Selective deposition: each precursor on a layer of APTES [(3-aminopropyl)triethoxysilane] on methylated amorphous SiO₂ (a model of SiOCH), with 2.8 Si–CH₃ and 1.4 OH per nm²", "what_changes": "the precursor"}, {"series": "Selective deposition: Ru(EtCp)₂ [bis(ethylcyclopentadienyl)ruthenium] on a layer of each inhibitor on methylated amorphous SiO₂ (a model of SiOCH), with 2.8 Si–CH₃ and 1.4 OH per nm²", "what_changes": "the inhibitor"}], "method": {"slab": "The slab was cut from a glass that the learned potential PET-MAD-S 1.6 quenched from the melt, and that r²SCAN+rVV10 relaxed to zero stress. Its lower part is held, and the cut bonds there are capped with H or OH. That potential chose which silanols to condense, and CH₃ then took the place of four of the six OH that were left. One OH lies in the open, and the other is sheltered, on a Si that also bears a CH₃. r²SCAN+rVV10 relaxed that, and found none of a learned potential's annealed forms lower. Learned potentials proposed the layer's packing. For this record DFT relaxed all but the 34 held atoms of the slab's 137 (Si₃₀C₁₁H₃₇NO₅₈), in a periodic cell of 12.05 by 12.04 Å at 91° (1.45 nm²) that is 30 Å high.", "dft": "Plane-wave PAW DFT, with a cutoff of 540 eV (around which the plane waves fade out), the Γ point alone, Gaussian smearing of 0.01 eV and a dipole correction. Each gas is one molecule in a box, at the same cutoff. Structures were converged on r²SCAN+rVV10's own forces, to 0.05 eV/Å, or at worst 0.1, unless a doubt says otherwise, by our optimiser, in which a learned potential only chooses the next point. Each energy is then a single point with a search for lower electronic states, magnetic ones included. The values in HSE06-D3(BJ), optB88-vdW, rev-vdW-DF2 and ωB97M-V are such single points on r²SCAN+rVV10's structures, and not those methods' own minima or saddles.", "search": "The structures were proposed by the potential PET-MAD (PET-MAD-S 1.6, learned from r²SCAN without spin), with D3(BJ) added. For binding, the whole precursor was dropped on the layer from up to 32 starts, and the lowest were briefly annealed with the layer. A reaction's own start counts as bound too, unless the potential's way in to it has a hump that would hinder it. A lower start behind such a hump is noted, or listed as a reaction if it binds by over 1.8 eV. Each search's energies count from the lowest, in DFT, of a few forms of the layer alone, among them any lower one that it had itself made. These reactions were searched, unless a note says otherwise: the sort that is fastest on the clean face and up to two others, at the roomiest places that the layer leaves, and the likeliest of a few sorts of attack on the inhibitor. For each, the precursor was lowered into the layer from up to 32 starts, held with its bonds half made, and annealed. The lowest structures were climbed to saddles, or scanned along those bonds. Where the top was low, the precursor was also drawn back out by stages, to look for a higher point on its way in. DFT then converged the best path's top and its products, but didn't follow the path between them. A saddle has a negative curvature in DFT along the reacting bonds, and may have soft unstable motions besides. Where none was reached, the top is a structure that springs held, without the springs' energy, which can lie above or below the true saddle. Where the way in has a top too, the values are for the one whose free energy at 500 K is estimated to be higher, and each rate takes whichever is higher by its own method and temperature. A second learned potential also annealed some of the best structures, and its structure is used where DFT found that clearly lower. A lower pose or path, or another reaction altogether, may exist.", "states": "All of these are r²SCAN+rVV10's, unless a key names another method. An atom's number is its place in the cell, and a bonded neighbour is any atom within about 1.3 times the sum of the covalent radii, which at a saddle can be a mere contact. Energies count from the surface before the step, with any arriving gas far away. A slab's gap and edges are those of the whole thin slab at its k-points, surface states and underside included, so they aren't the material's own. The dipole is the whole cell's, and is positive where its positive end is on top. The room above a site is the mean distance to the inhibitors' nearest heavy atom from points 1.5, 3 and 4.5 Å above it, each counted up to 6 Å. Positions are those of the precursor and the atoms that hold it, with the vacuum along +z.", "rates": "Rates are by transition-state theory, from each named method's energies on r²SCAN+rVV10's structures, with a value for each temperature. The spread is the range of the methods' logarithms. rev-vdW-DF2 and optB88-vdW are close kin, so their agreement shows little. Gases are ideal, with their translation, rigid rotation, symmetry number and spin. Estimated vibrations come from a rule of ours, which turns a gas's rigid motions into soft vibrations and is fitted to calculated ones, so their prefactors are only typical ones. On 919 calculated states, most of them outside that fit, it misses the free energy's thermal part by 12% on average (about 13-fold in a rate at 280 °C), and by far more with bulky ligands, so it's shifted to match a like calculated state where there is one. For a bulky precursor that is bonded or reacting on an insulator's layer, that shift instead comes from fits of ours to how tightly its structure is held, made on about 4,000 calculated states. With each face left out in turn, they miss those states' thermal part by 5% on average (about threefold in a rate at 250 °C). They're less sure in the most crowded states, and at a top that is no saddle. Every site is taken to cover 0.2 nm², to match the calculated one, to ignore its neighbours and to trap each molecule that strikes it while it's empty. Desorption follows from that by detailed balance. “At once” marks a constant over kT/h, about 10¹³ s⁻¹, where this theory fails and no spread is given. A reaction's rate is how fast an unreacted site is converted for good, if that were its only reaction. A product can fall back until its by-product leaves, or until a further step uses it up, which is assumed to take a second. Only the time that a site spends unreacted is counted, so a rate can exceed that step's. The rate includes the wait for a molecule, so it can't exceed the collisions, and methods that all reach that limit may still differ on the barrier. Tunnelling, other conformers and a weakly bound molecule's free gliding are left out, so the spread isn't the whole error. These are single steps on an ideal face, and not rates of growth."}, "known_errors": ["This method's transition states missed our check against measurements: r²SCAN+rVV10 put 18 of 19, mostly of small molecules on silicon and metals, lower against the gas than experiments do, and was off by 0.38 eV on average (76% of their mean size, or 3.7 decades in a rate at 250 °C), and rev-vdW-DF2 by 0.30 eV (59%). A second check judged r²SCAN+rVV10's mean errors by pass marks that we fixed beforehand. Its measurements are mostly of small molecules, and its desorptions mostly of weakly bound ones, near 200 K. The 55 free-energy barriers to desorption from metals were 22% off, mostly too high, which passes, but is no better than guessing one value for all (rev-vdW-DF2 was 30% off, mostly too low, and misses). Without Au and Ag r²SCAN+rVV10's error is 32%, which would miss. The 31 on bare oxides and graphite were 18% off, which passes (rev-vdW-DF2 was 29% off, and misses). The 20 prefactors of desorption were 1.5 decades off, mostly too high, which only just passes, but is no better than guessing one value for all. The 16 free-energy barriers to a first reaction on metals were 26% off, mostly too low, which misses (rev-vdW-DF2 was 26% off, mostly too low, and misses). The 14 free-energy barriers to a layer's decomposition on metals were 51% off, mostly too high, which misses, and is no better than guessing one value for all (rev-vdW-DF2 was 50% off, and misses). The worst was four times too high, in a perfect layer that left its fragments no free site, and 3 more layers gave no value. The 10 chances that a precursor reacts at a collision were 4.2 decades off, too high in 8, which misses, and is no better than guessing one value for all (rev-vdW-DF2 was 4.0 decades off, too high in 8, and misses). About half of those references are our estimates from the dose that saturates a face, whereas the calculation is for its best site. The 12 chances that H₂ or CH₄ reacts at a collision with a metal were 1.6 decades off, too high in 12, which passes (rev-vdW-DF2 was 1.0 decades off, too high in 10, and passes). The 43 full layers' densities were 27% off, which misses. On metals the outcome was right for 42 of 43 molecules that react on heating, and 18 of 27 that leave whole, which misses. Another 5 of its slowest cases hadn't ended. No rate was checked for a precursor of Mo, Ru or Hf, on a native oxide, or for any precursor on a layer.", "The layer is one packing in a small periodic cell, on an ideal slab, and a missing molecule repeats in every cell. A real layer has a range of gaps, and boundaries and dirt, and can spread aside to make room. A co-reactant can also change it, as by hydrolysing a silane's remaining ligands. So these numbers don't say whether a real film grows. No barrier in a layer has been checked against a measurement.", "Forty cases on layers were searched again, from another seed and with twice the effort. In r²SCAN+rVV10, 76 bound states moved by 0.06 eV on average (5% of the binding), and three were lower by 0.2 to 0.9 eV. 126 reactions' tops moved by 0.15 eV (13% of their mean distance from the gas's level): 12 were lower by 0.2 to 1.3 eV, and 14 higher by 0.2 to 1.0. So the fastest rate at 250 °C moved over a hundredfold on 17 of 75 faces. Both searches share their potentials and their rules for sites, and can miss the same path.", "Outside the rates, energies are electronic ones, extrapolated to no smearing, with no zero-point, thermal or entropy terms and no spin–orbit coupling. They hold for this slab and coverage, and the slab's size wasn't varied for this case.", "These are calculated steps on ideal slabs, and no forecast of whether or where a film grows, even where the methods agree. A rule that we built on such steps called 22 of 50 published cases of selective deposition rightly (44%), where always saying “no selectivity” gets 25.", "The SiOCH slab may not be in its lowest form. "], "doubts": ["This is one patch of 1.5 nm² of one glass, whose sites differ from each other and from other patches'. It has strained small rings, and hollows about 5 Å deep. Its methyls are all on top, where a real low-k film also has them inside, and often pores."], "on_the_full_layer": {"the_layer_alone": {"room_above_the_roomiest_site_Å": 4.5, "gap_eV": {"r²SCAN+rVV10": 4.15, "HSE06-D3(BJ)": 5.11}, "band_edges_from_the_vacuum_eV": {"r²SCAN+rVV10": {"highest_filled": -5.77, "lowest_empty": -1.63}, "HSE06-D3(BJ)": {"highest_filled": -6.52, "lowest_empty": -1.4}}, "dipole_e_Å": -0.32}, "binding": {"value": {"quantity": "adsorption energy of the whole precursor, which is negative where it binds", "eV": {"r²SCAN+rVV10": -0.81, "HSE06-D3(BJ)": -0.92, "optB88-vdW": -1.13, "rev-vdW-DF2": -0.75, "ωB97M-V": -0.94}, "agreement": "The slab's 5 methods with dispersion agree on the sign, and span 0.38 eV, or 47% of r²SCAN+rVV10's value."}, "held_by": "no bond or hydrogen bond, going by distances", "shortest_distances_Å": {"its C to an inhibitor's H": 2.7}, "height_of_its_Ru_above_the_undisturbed_layer's_highest_heavy_atom_Å": -0.8, "bader_charge_of_the_bound_molecule_e": 0.01}, "reactions": [{"sort": "exchange of its EtCp with the face's O–H", "equation": "O–H* + Ru(EtCp)₂ → O–Ru(EtCp)* + EtCpH", "outcome": "DFT converged a saddle, which in the learned potential leads from the whole precursor to the products. On the way in between the inhibitors, the potential found no hump that lay above both its own top of the reaction and a level 1.1 eV under the gas.", "values": [{"quantity": "energy of the saddle, from the layer and the gas apart", "eV": {"r²SCAN+rVV10": 1.95, "HSE06-D3(BJ)": 2.02, "optB88-vdW": 1.49, "rev-vdW-DF2": 1.97, "ωB97M-V": 2.12}, "agreement": "The slab's 5 methods with dispersion agree on the sign, and span 0.63 eV, or 32% of r²SCAN+rVV10's value."}, {"quantity": "barrier, from the bound precursor to the saddle", "eV": {"r²SCAN+rVV10": 2.76, "HSE06-D3(BJ)": 2.94, "optB88-vdW": 2.62, "rev-vdW-DF2": 2.73, "ωB97M-V": 3.07}, "agreement": "The slab's 5 methods with dispersion span 0.45 eV, or 16% of r²SCAN+rVV10's value."}, {"quantity": "that top less the same reaction's on the clean face, each from its own reactants apart, in its own cell and at its own best site, which needn't be the same one", "eV": {"r²SCAN+rVV10": 0.77, "HSE06-D3(BJ)": 0.78, "optB88-vdW": 0.68, "rev-vdW-DF2": 0.77, "ωB97M-V": 0.68}, "agreement": "The slab's 5 methods with dispersion agree on the sign, and span 0.10 eV, or 13% of r²SCAN+rVV10's value."}, {"quantity": "reaction energy with all the products on the surface, from the layer and the gas apart", "eV": {"r²SCAN+rVV10": 1.18, "HSE06-D3(BJ)": 1.33, "optB88-vdW": 0.72, "rev-vdW-DF2": 1.2, "ωB97M-V": 1.3}, "agreement": "The slab's 5 methods with dispersion agree on the sign, and span 0.61 eV, or 52% of r²SCAN+rVV10's value."}, {"quantity": "reaction energy with its last product in the gas, from the layer and the gas apart", "eV": {"r²SCAN+rVV10": 2.65, "HSE06-D3(BJ)": 2.61, "optB88-vdW": 2.24, "rev-vdW-DF2": 2.62, "ωB97M-V": 2.63}, "agreement": "The slab's 5 methods with dispersion agree on the sign, and span 0.41 eV, or 15% of r²SCAN+rVV10's value."}], "states": [{"state": "the reaction's top", "energy_eV": 1.95, "lengths_Å": {"H108–C155": 1.34, "Ru138–O107": 2.15, "O107–H108": 1.27, "Ru138–C155": 3.1, "Ru138–C156": 2.77, "Ru138–C159": 2.28, "Ru138–C160": 2.37, "Ru138–C161": 2.9}, "height_of_its_Ru_above_the_undisturbed_layer's_highest_heavy_atom_Å": -2.7, "bonded_neighbours_Å": {"O107": "Si72 1.61, Ru138 2.15", "H108": "C155 1.34", "Ru138": "C143 2.10, C139 2.12, C140 2.12, C145 2.13, C144 2.14, C159 2.28, C160 2.37, O107 2.15", "C155": "H162 1.09, H108 1.34, C161 1.44, C156 1.45"}, "bader_charges_e": {"O107": -1.45, "H108": 0.42, "Ru138": 0.79, "C155": -0.21}, "gap_eV": {"r²SCAN+rVV10": 2.45, "HSE06-D3(BJ)": 3.52}, "dipole_e_Å": 0.13}, {"state": "the products on the surface", "energy_eV": 1.18, "lengths_Å": {"H108–C155": 1.09, "Ru138–O107": 2.09, "O107–H108": 2.28, "Ru138–C155": 2.76, "Ru138–C156": 2.29, "Ru138–C159": 2.16, "Ru138–C160": 2.16, "Ru138–C161": 2.27}, "height_of_its_Ru_above_the_undisturbed_layer's_highest_heavy_atom_Å": -2.4, "bonded_neighbours_Å": {"O107": "Si72 1.57, Ru138 2.09", "H108": "C155 1.09", "Ru138": "O107 2.09, 9 C at 2.16 to 2.29", "C155": "H108 1.09, H162 1.10, C161 1.51, C156 1.51"}, "bader_charges_e": {"O107": -1.51, "H108": 0.05, "Ru138": 0.93, "C155": 0.07}, "gap_eV": {"r²SCAN+rVV10": 2.75, "HSE06-D3(BJ)": 3.91}, "dipole_e_Å": 0.41}, {"state": "the surface without what leaves", "energy_eV": 2.65, "lengths_Å": {"Ru138–O107": 1.98}, "height_of_its_Ru_above_the_undisturbed_layer's_highest_heavy_atom_Å": -3.8, "bonded_neighbours_Å": {"O107": "Si72 1.58, Ru138 1.98", "Ru138": "H95 1.96, O107 1.98, C143 2.07, C144 2.08, C140 2.09, C139 2.14, C145 2.14"}, "bader_charges_e": {"O107": -1.49, "Ru138": 0.81}, "gap_eV": {"r²SCAN+rVV10": 2.26, "HSE06-D3(BJ)": 3.59}, "dipole_e_Å": -0.02}]}, {"sort": "an attack at the inhibitor's own N–H", "equation": "[C₇H₁₇NO₂Si]H* + Ru(EtCp)₂ → [C₇H₁₇NO₂Si]Ru(EtCp)* + EtCpH"}], "rates": {"celsius": [150, 250, 350], "gas_pressure_Pa": 10, "log10_collisions_with_a_site_per_second": [4.2, 4.1, 4.1], "the_whole_molecule": {"vibrations": "estimated", "entropy_of_adsorption_J_per_mol_K_at_250_C_and_1_bar": -198, "desorption": {"log10_prefactor_per_second_at_250_C": 18.2, "arrhenius_activation_energy_eV_at_250_C": {"r²SCAN+rVV10": 0.7, "rev-vdW-DF2": 0.64, "optB88-vdW": 1.02, "HSE06-D3(BJ)": 0.81, "ωB97M-V": 0.83}, "log10_rate_constant_per_second": {"r²SCAN+rVV10": [9.9, 11.5, 12.6], "rev-vdW-DF2": [10.6, 12.1, 13.1], "optB88-vdW": [6.1, 8.4, 10.0], "HSE06-D3(BJ)": [8.6, 10.5, 11.7], "ωB97M-V": [8.4, 10.3, 11.5], "spread": [4.5, 3.7, 3.1]}}, "log10_share_of_sites_taken_if_it_did_not_react": {"r²SCAN+rVV10": [-5.7, -7.4, -8.5], "rev-vdW-DF2": [-6.4, -7.9, -9.0], "optB88-vdW": [-1.9, -4.3, -5.9], "HSE06-D3(BJ)": [-4.4, -6.3, -7.6], "ωB97M-V": [-4.2, -6.1, -7.4], "spread": [4.5, 3.6, 3.1]}}, "reactions": [{"equation": "O–H* + Ru(EtCp)₂ → O–Ru(EtCp)* + EtCpH", "vibrations": "estimated", "over_its_transition_state_from_the_bound_molecule": {"log10_prefactor_per_second_at_250_C": 12.2, "log10_rate_constant_per_second": {"r²SCAN+rVV10": [-19.2, -13.2, -9.2], "rev-vdW-DF2": [-18.8, -12.9, -8.9], "optB88-vdW": [-17.5, -11.9, -8.0], "HSE06-D3(BJ)": [-21.3, -14.9, -10.6], "ωB97M-V": [-22.8, -16.1, -11.6], "spread": [5.3, 4.2, 3.6]}}, "log10_rate_per_site_per_second_if_it_were_the_only_reaction": {"r²SCAN+rVV10": [-26.9, -21.1, -17.7], "rev-vdW-DF2": [-26.5, -21.0, -17.8], "optB88-vdW": [-22.0, -17.1, -14.1], "HSE06-D3(BJ)": [-26.5, -21.3, -18.2], "ωB97M-V": [-27.2, -22.3, -19.0], "spread": [5.2, 5.2, 4.9]}}, {"equation": "[C₇H₁₇NO₂Si]H* + Ru(EtCp)₂ → [C₇H₁₇NO₂Si]Ru(EtCp)* + EtCpH, where the inhibitor's group is in square brackets", "vibrations": "estimated", "over_its_transition_state_from_the_bound_molecule": {"log10_prefactor_per_second_at_250_C": 12.8, "arrhenius_activation_energy_eV_at_250_C": {"r²SCAN+rVV10": 2.1, "rev-vdW-DF2": 1.99, "optB88-vdW": 2.02, "HSE06-D3(BJ)": 2.42, "ωB97M-V": 2.65}, "log10_rate_constant_per_second": {"r²SCAN+rVV10": [-12.3, -7.5, -4.3], "rev-vdW-DF2": [-10.9, -6.4, -3.3], "optB88-vdW": [-11.3, -6.7, -3.6], "HSE06-D3(BJ)": [-16.0, -10.5, -6.8], "ωB97M-V": [-18.8, -12.8, -8.7], "spread": [7.9, 6.4, 5.4]}}, "log10_reverse_rate_constant_per_second": {"r²SCAN+rVV10": [11.1, 11.3, 11.5], "rev-vdW-DF2": [11.2, 11.4, 11.5], "optB88-vdW": [10.7, 11.0, 11.2], "HSE06-D3(BJ)": [11.3, 11.5, 11.6], "ωB97M-V": [11.0, 11.2, 11.4], "spread": [0.6, 0.5, 0.4]}, "desorption_of_its_by_product": {"log10_prefactor_per_second_at_250_C": 18.1, "arrhenius_activation_energy_eV_at_250_C": {"r²SCAN+rVV10": 0.91, "rev-vdW-DF2": 0.88, "optB88-vdW": 1.0, "HSE06-D3(BJ)": 0.73, "ωB97M-V": 0.66}, "log10_rate_constant_per_second": {"r²SCAN+rVV10": [7.3, 9.4, 10.8], "rev-vdW-DF2": [7.7, 9.7, 11.0], "optB88-vdW": [6.2, 8.5, 10.1], "HSE06-D3(BJ)": [9.4, 11.1, 12.2], "ωB97M-V": [10.3, 11.8, 12.8], "spread": [4.1, 3.3, 2.7]}}, "log10_chance_that_a_colliding_molecule_reacts_before_it_leaves": {"r²SCAN+rVV10": [-26.1, -21.0, -17.6], "rev-vdW-DF2": [-25.1, -20.2, -17.0], "optB88-vdW": [-21.9, -17.6, -14.7], "HSE06-D3(BJ)": [-26.5, -21.5, -18.6], "ωB97M-V": [-28.0, -23.2, -20.2], "spread": [6.1, 5.6, 5.5]}, "log10_rate_per_site_per_second_if_it_were_the_only_reaction": {"r²SCAN+rVV10": [-21.9, -16.9, -13.6], "rev-vdW-DF2": [-20.9, -16.1, -12.9], "optB88-vdW": [-17.7, -13.5, -10.6], "HSE06-D3(BJ)": [-22.3, -17.4, -14.5], "ωB97M-V": [-23.8, -19.0, -16.2], "spread": [6.1, 5.5, 5.6]}}]}}, "run_times": ["annealing of the layer with the learned potential PET-MAD and D3(BJ) (137 atoms): 517 s on 16 vCPUs (AMD EPYC).", "search for the precursor's poses on the layer with the learned potential PET-MAD and D3(BJ) (170 atoms): 878 s on 16 vCPUs (AMD EPYC).", "search for the precursor's reaction in the layer with the learned potential PET-MAD and D3(BJ), 2 runs (170 atoms): 3,477 to 3,980 s each on 16 vCPUs (AMD EPYC, Intel Xeon).", "r²SCAN+rVV10 relaxation of a molecule in the DFT code, with the learned potential PET-MAD choosing the steps, 2 runs (33 atoms): 48 to 336 s each on 16 vCPUs (AMD EPYC).", "r²SCAN+rVV10 single point of a molecule in the DFT code, with a search for lower electronic states (33 atoms): 36 s on 16 vCPUs (AMD EPYC).", "r²SCAN+rVV10 relaxation, with the learned potential PET-MAD choosing the steps, 12 runs (137 to 170 atoms): 16 to 323 s each on 16 vCPUs (AMD EPYC, Intel Xeon).", "anneals by molecular dynamics, and relaxations with a learned potential, and not DFT, 3 runs (170 atoms): 178 to 197 s each on one shared H100.", "r²SCAN+rVV10 single point, with a search for lower electronic states, 8 runs (137 to 170 atoms): 67 to 495 s each on 16 vCPUs (AMD EPYC, Intel Xeon).", "r²SCAN+rVV10 search for a saddle in the DFT code, with the learned potential PET-MAD choosing the steps, 4 runs (170 atoms): 124 to 571 s each on 16 vCPUs (AMD EPYC, Intel Xeon).", "r²SCAN+rVV10 relaxation of a molecule in the DFT code, with the learned potential PET-MAD choosing the steps (17 atoms): 26 s on 8 vCPUs (AMD EPYC).", "r²SCAN+rVV10 single point of a molecule in the DFT code, with a search for lower electronic states (17 atoms): 52 s on 8 vCPUs (AMD EPYC).", "rev-vdW-DF2 single point, with a search for lower electronic states (137 atoms): 72 s on 16 vCPUs (AMD EPYC).", "optB88-vdW single point, with a search for lower electronic states (137 atoms): 220 s on 16 vCPUs (Intel Xeon).", "HSE06-D3(BJ) single point, with a search for lower electronic states (137 atoms): 513 s on 16 vCPUs (Intel Xeon).", "ωB97M-V single point, with a search for lower electronic states (137 atoms): 589 s on 16 vCPUs (AMD EPYC).", "rev-vdW-DF2 single point of a molecule in the DFT code, with a search for lower electronic states (33 atoms): 32 s on 16 vCPUs (AMD EPYC).", "optB88-vdW single point of a molecule in the DFT code, with a search for lower electronic states (33 atoms): 22 s on 16 vCPUs (AMD EPYC).", "HSE06-D3(BJ) single point of a molecule in the DFT code, with a search for lower electronic states (33 atoms): 10 s on one H200.", "ωB97M-V single point of a molecule in the DFT code, with a search for lower electronic states (33 atoms): 20 s on one H200.", "rev-vdW-DF2 single point of a molecule in the DFT code, with a search for lower electronic states (17 atoms): 24 s on 8 vCPUs (AMD EPYC).", "optB88-vdW single point of a molecule in the DFT code, with a search for lower electronic states (17 atoms): 18 s on 8 vCPUs (AMD EPYC).", "HSE06-D3(BJ) single point of a molecule in the DFT code, with a search for lower electronic states (17 atoms): 34 s on 8 vCPUs (AMD EPYC).", "ωB97M-V single point of a molecule in the DFT code, with a search for lower electronic states (17 atoms): 67 s on 8 vCPUs (AMD EPYC).", "rev-vdW-DF2 single points on 7 structures in the DFT code, with a search for lower electronic states (170 atoms): 516 s on 16 vCPUs (Intel Xeon).", "optB88-vdW single points on 7 structures in the DFT code, with a search for lower electronic states (170 atoms): 1,698 s on 16 vCPUs (Intel Xeon).", "HSE06-D3(BJ) single points on 7 structures in the DFT code, with a search for lower electronic states (170 atoms): 6,919 s on 16 vCPUs (Intel Xeon).", "a run of the DFT code that needed more memory (170 atoms): 4,337 s on 16 vCPUs (Intel Xeon).", "ωB97M-V single points on 7 structures in the DFT code, with a search for lower electronic states (170 atoms): 3,917 s on 32 vCPUs (AMD EPYC)."]}